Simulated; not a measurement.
{"subject": "Diffusion of one Ni adatom at an A step (with a square microfacet) of Mg(0001)", "series": ["Adatoms at an A step (with a square microfacet) of Mg(0001), in which the adatom changes", "Ni adatoms at an A step (with a square microfacet) of metals' close-packed faces, in which the substrate's metal changes"], "substrate": "The cell has Mg₁₀₈ and one adatom, in 9.53 × 22.60 Å at 90°, and is 26.3 Å high. It was cut from the hcp crystal (a = 3.177 Å in r²SCAN+rVV10, and r²SCAN+rVV10's c/a of 1.618), with close-packed rows along x, and its lowest 54 atoms are held. The slab is the vicinal (1 0 -1 8) face, whose straight steps have no kinks and lie only four or five rows apart. The clean slab was relaxed in each semilocal method, also from one random shake, which found nothing lower by over 0.02 eV. No other reconstruction was tried, whatever the real face does.", "method": {"r²SCAN+rVV10": "Plane-wave PAW in the DFT code, with a cutoff of 510 eV (the middle of a smooth one), 4 × 2 k-points shifted off Γ, Gaussian smearing of 0.15 eV extrapolated to zero, and a dipole correction. Spin is collinear, with a free moment. Each site and saddle is converged to 0.03 eV/Å on DFT's own forces, and each saddle's DFT curvature along its path is negative or nearly zero, unless a doubt says otherwise. Forces had an SCF tolerance of 1e-6 eV an atom, which is looser than the default. Each energy had the default, and the program's search for lower electronic states.", "PBEsol": "Converged in the same way at its own lattice constant (-0.0%), with a cutoff of 420 eV. r²SCAN+rVV10's points didn't give its barriers, so it had a search of its own, from those paths.", "RPBE": "Converged in the same way at its own lattice constant (+1.7%), with a cutoff of 420 eV. Its points began at r²SCAN+rVV10's, and it had no search of its own for other sites or paths.", "search": "The learned potential PET-OMat-S v1.0.0, corrected to this case's 43 r²SCAN+rVV10 points, proposed the structures. From 22 unlike places it found 7 sites and traced 10 paths between sites, and 2 exchanges with one surface atom, of which DFT followed the lowest if it came within about 0.6 eV of the hops. Every energy here is DFT's, but which sites a saddle joins, and the stability of each point in other directions, rest on that corrected potential.", "left_out": "The energies have no zero-point or thermal part, and no spin–orbit coupling. The cell is neutral, and the surface has no defects but those named."}, "known_errors": ["Against 5 measured barriers along steps, r²SCAN+rVV10's median error is 35% (0.27 eV), and against 10 measured Ehrlich–Schwoebel barriers it is 0.15 eV (120% of their mean size), with 0.68 eV the worst. PBEsol's are 39% and 136%, and RPBE's 30% and 98%. Always guessing the median measured value would err by 18% and 0.05 eV (44%), so both miss our marks. It was noticed afterwards that one measured descent probably counts from a trap at the step's brink. Counted so, r²SCAN+rVV10's median error falls to 0.10 eV (85%), which still misses. Real steps have kinks, at which descent can be easier. On flat faces, mostly of metals, r²SCAN+rVV10's barriers have a median error of 26% against 87 measurements, which misses our mark of 20%.", "Against 26 measured adsorption energies of metal atoms, nearly all on metals, r²SCAN+rVV10's median error is 26% (0.53 eV; always guessing the measured median gives 15%), and it binds too strongly in 21. That misses our mark of 10%.", "A harder search from other starts, begun on another potential, was made for 7 random cases of this sort (1 slower one had not ended, and may do worse). It changed none of 27 barriers by over 0.03 eV, and 1 more had a value in only one of the searches. Rearranged structures are only met by chance, and it met one over 0.1 eV below the usual search's lowest in none of those cases.", "In 4 random cases at steps, one more layer with a finer k-mesh and more vacuum changed barriers by a mean of 0.02 eV (4% of their mean size) and at most 0.05 eV, and adsorption energies by a mean of 0.01 eV (1% or less of their mean size) and at most 0.01 eV. It changed one case's Ehrlich–Schwoebel barriers by more, from +0.09 to -0.06 eV by a hop, and from -0.07 to -0.16 by exchange. Wider terraces weren't tried. "], "meanings": "An adsorption energy is from the clean slab and the free atom, and is negative where the atom binds. The terrace's hop runs along the step, between the first and second rows behind the edge's own. A barrier for descending counts from the lowest site at the brink, or from the terrace's if the brink has none. An Ehrlich–Schwoebel barrier is the descent's saddle less that of the terrace's hop. In an exchange the adatom takes the place of an atom of the edge, and pushes it out to the step's foot. Exchange on the terrace and along the foot isn't covered, though on some (100) faces it is the terrace's easier move. Here the descents count from the brink in r²SCAN+rVV10 and RPBE, but from the terrace in PBEsol, so those barriers aren't like for like.", "doubts": ["Some of these results are doubtful; see the notes after them."], "energies_eV": {"barrier for hopping along the step's foot": {"r²SCAN+rVV10": 0.766, "PBEsol": 0.76, "RPBE": 0.654}, "barrier for descending by a hop": {"r²SCAN+rVV10": 0.694, "RPBE": 0.709}, "barrier for descending by exchange": {"r²SCAN+rVV10": 0.001, "PBEsol": 0.134, "RPBE": 0.007}, "energy at the step's foot, from the terrace": {"r²SCAN+rVV10": -1.016, "PBEsol": -1.019, "RPBE": -0.844}, "adsorption energy at the step's foot": {"r²SCAN+rVV10": -3.858, "PBEsol": -4.678, "RPBE": -3.624}}, "not_found": ["The barrier for hopping on the terrace isn't given in r²SCAN+rVV10 and RPBE, as r²SCAN+rVV10's lowest route has its top at the brink, between the edge's row and the first one behind it. That route's top lies 0.12 and 0.10 eV above the site.", "The barrier for hopping on the terrace isn't given in PBEsol, as PBEsol's lowest route has its top at the brink, between the edge's row and the first one behind it. That route's top lies 0.13 eV above the site.", "Nor is any Ehrlich–Schwoebel barrier given in r²SCAN+rVV10, PBEsol and RPBE, as those count from the terrace's saddle.", "PBEsol has no barrier for descending by a hop, as it didn't converge on a saddle at the top of the path.", "The adsorption energy in the rearranged structure isn't given in r²SCAN+rVV10, as a structure that it uses has a whole endless row of the surface slid along, which only so small a cell allows."], "agreement_between_methods": ["The barrier for hopping along the step's foot spans 0.112 eV among these 3 methods, or 15% of their mean size.", "The adsorption energy at the step's foot spans 1.054 eV among these 3 methods, or 26% of their mean size.", "Of descent by a hop and descent by exchange, descent by exchange is lower in r²SCAN+rVV10 and RPBE.", "They agree on the sign of each energy that more than one of them gives."], "sites_and_saddles_in_r²SCAN+rVV10": {"terrace site": {"nearest_neighbours_A": "2 Mg at 2.37, 1 Mg at 2.66, 1 Mg at 2.70", "distance_beyond_the_edge's_row_A": -2.8, "height_over_the_edge's_row_A": 1.47, "most_displaced_atom_of_the_slab": "Mg, by 0.47 Å", "adatom's_Hirshfeld_moment_muB": 0.0, "change_in_the_work_function_eV": 0.01, "atoms_around_the_adatom_A": "Ni 0.00 0.00 0.00; Mg 1.79 0.45 -1.49; Mg -1.80 0.45 -1.49; Mg 0.00 -2.06 -1.69; Mg 0.00 2.62 -0.65; Mg 0.00 0.29 -4.06"}, "saddle on the terrace, whose barrier isn't given": {"energy_over_the_terrace_site_eV": 0.12, "nearest_neighbours_A": "2 Mg at 2.41, 1 Mg at 2.45", "distance_beyond_the_edge's_row_A": -1.92, "height_over_the_edge's_row_A": 1.58, "most_displaced_atom_of_the_slab": "Mg, by 0.13 Å", "adatom's_Hirshfeld_moment_muB": 0.0, "change_in_the_work_function_eV": 0.01, "adatom's_rough_share_of_the_motion_along_the_path": 0.59, "atoms_around_the_adatom_A": "Ni 0.00 0.00 0.00; Mg -1.65 -0.38 -1.71; Mg 1.66 -0.38 -1.71; Mg 0.00 2.19 -1.09; Mg 0.00 -2.97 -2.11; Mg -3.19 2.21 -1.06; Mg 3.20 2.21 -1.06"}, "site at the brink": {"energy_over_the_terrace_site_eV": -0.099, "nearest_neighbours_A": "1 Mg at 2.39, 1 Mg at 2.41, 1 Mg at 2.60, 1 Mg at 2.67", "distance_beyond_the_edge's_row_A": -1.07, "height_over_the_edge's_row_A": 1.25, "most_displaced_atom_of_the_slab": "Mg, by 0.68 Å", "adatom's_Hirshfeld_moment_muB": 0.0, "change_in_the_work_function_eV": 0.05, "atoms_around_the_adatom_A": "Ni 0.00 0.00 0.00; Mg -0.99 1.95 -0.97; Mg 0.98 -1.43 -1.67; Mg 2.18 1.18 -0.78; Mg -2.06 -1.04 -1.34; Mg 0.78 1.20 -3.55"}, "saddle of the descent by a hop": {"energy_over_the_terrace_site_eV": 0.595, "nearest_neighbours_A": "2 Mg at 2.52", "distance_beyond_the_edge's_row_A": 0.91, "height_over_the_edge's_row_A": 1.74, "most_displaced_atom_of_the_slab": "Mg, by 0.07 Å", "adatom's_Hirshfeld_moment_muB": 1.13, "cell's_moment_muB": 1.1, "change_in_the_work_function_eV": -0.02, "adatom's_rough_share_of_the_motion_along_the_path": 0.93, "atoms_around_the_adatom_A": "Ni 0.00 0.00 0.00; Mg 1.62 -0.43 -1.88; Mg -1.62 -0.43 -1.88; Mg 0.00 -3.08 -2.43; Mg 0.00 -0.60 -4.54; Mg 1.58 2.09 -3.83; Mg -1.58 2.09 -3.83"}, "saddle of the descent by exchange": {"energy_over_the_terrace_site_eV": -0.098, "nearest_neighbours_A": "1 Mg at 2.39, 1 Mg at 2.41, 1 Mg at 2.58, 1 Mg at 2.64", "distance_beyond_the_edge's_row_A": -1.03, "height_over_the_edge's_row_A": 1.15, "most_displaced_atom_of_the_slab": "Mg, by 0.80 Å", "adatom's_Hirshfeld_moment_muB": 0.0, "change_in_the_work_function_eV": 0.06, "adatom's_rough_share_of_the_motion_along_the_path": 0.47, "atoms_around_the_adatom_A": "Ni 0.00 0.00 0.00; Mg -1.00 1.99 -0.86; Mg 1.02 -1.51 -1.56; Mg 2.22 1.13 -0.69; Mg -2.03 -1.09 -1.28; Mg 0.80 1.13 -3.41"}, "site at the step's foot": {"energy_over_the_terrace_site_eV": -1.016, "nearest_neighbours_A": "2 Mg at 2.42, 2 Mg at 2.53, 1 Mg at 2.83", "distance_beyond_the_edge's_row_A": 1.88, "height_over_the_edge's_row_A": -0.91, "most_displaced_atom_of_the_slab": "Mg, by 0.36 Å", "adatom's_Hirshfeld_moment_muB": 0.0, "change_in_the_work_function_eV": 0.04, "atoms_around_the_adatom_A": "Ni 0.00 0.00 0.00; Mg -1.74 0.54 -1.59; Mg 1.75 0.54 -1.59; Mg -1.62 -1.87 0.55; Mg 1.62 -1.87 0.55; Mg 0.00 -1.97 -2.04; Mg 0.00 2.91 -0.67"}, "saddle along the step's foot": {"energy_over_the_terrace_site_eV": -0.25, "nearest_neighbours_A": "1 Mg at 2.33, 2 Mg at 2.62, 1 Mg at 2.72", "distance_beyond_the_edge's_row_A": 3.18, "height_over_the_edge's_row_A": -0.9, "most_displaced_atom_of_the_slab": "Mg, by 0.58 Å", "adatom's_Hirshfeld_moment_muB": 0.0, "change_in_the_work_function_eV": 0.05, "adatom's_rough_share_of_the_motion_along_the_path": 0.63, "atoms_around_the_adatom_A": "Ni 0.00 0.00 0.00; Mg 0.00 -0.76 -2.20; Mg 1.52 1.85 -1.05; Mg -1.53 1.85 -1.05; Mg 0.00 -2.71 0.12; Mg 3.09 -0.74 -1.62; Mg -3.09 -0.74 -1.62"}, "rearranged structure": {"nearest_neighbours_A": "2 Mg at 2.47, 2 Mg at 2.48, 2 Mg at 2.53, 1 Mg at 2.94", "distance_beyond_the_edge's_row_A": -0.78, "height_over_the_edge's_row_A": -0.87, "most_displaced_atom_of_the_slab": "Mg, by 1.86 Å, with its neighbours 1 Ni at 2.47, 1 Mg at 3.01, 1 Mg at 3.08, 1 Mg at 3.13 Å", "adatom's_Hirshfeld_moment_muB": 0.0, "change_in_the_work_function_eV": -0.01, "atoms_around_the_adatom_A": "Ni 0.00 0.00 0.00; Mg 1.74 1.18 1.29; Mg -1.76 1.17 1.27; Mg -1.72 0.46 -1.72; Mg 1.73 0.46 -1.71; Mg -1.61 -1.87 0.54; Mg 1.63 -1.86 0.54; Mg 0.01 -2.06 -2.09; Mg 0.00 2.86 -0.76"}}, "clean_surface": {"work_function_eV": {"r²SCAN+rVV10": 3.79, "PBEsol": 3.72, "RPBE": 3.6}}, "free_atom": {"moment_muB": {"r²SCAN+rVV10": 2.0, "PBEsol": 2.0, "RPBE": 2.0}}, "notes_on_the_results": {"doubts": ["The search met a structure in which the atom has gone beneath the surface, or displaced or reacted with its atoms, and which is 0.58 eV lower in r²SCAN+rVV10 and 0.64 eV lower in PBEsol. So any barriers are those of a metastable adatom. In r²SCAN+rVV10 that structure is the exchange's end.", "In PBEsol a path between sites leads down into a rearranged structure, on the corrected potential. It wasn't counted as a hop, so the atom may well sink or react before it hops, and no rates are given."]}, "run_times": ["r²SCAN+rVV10 relaxation of a bulk metal in the DFT code (2 atoms): 15 s on 8 vCPUs (AMD EPYC).", "r²SCAN+rVV10 relaxation of a clean slab (108 atoms): 662 s on 16 vCPUs (Intel Xeon 6975P-C).", "search for sites and paths on the learned potential PET-OMat-S v1.0.0 (109 atoms): 437 s on 8 vCPUs (AMD EPYC).", "r²SCAN+rVV10 single points that steer the search in the DFT code, 10 runs (109 atoms): 22 to 39 s each on one H100.", "search for sites and paths on the learned potential PET-OMat-S v1.0.0, corrected to the DFT points so far, 13 runs (109 atoms): 341 to 921 s each on 8 vCPUs (AMD EPYC, Intel Xeon).", "r²SCAN+rVV10 points that settle a minimum, and its search for lower states, in the DFT code, 5 runs (109 atoms): 45 to 64 s each on one H100.", "r²SCAN+rVV10 points that settle a saddle, and its search for lower states, in the DFT code, 7 runs (109 atoms): 53 to 100 s each on one H100.", "r²SCAN+rVV10 single point of a clean slab, with the search for lower states, in the DFT code (108 atoms): 30 s on one H100.", "r²SCAN+rVV10 states of a free atom in the DFT code (1 atoms): 150 s on 8 vCPUs (AMD EPYC).", "r²SCAN+rVV10 single points for the adatom's vibrations in the DFT code, 6 runs (109 atoms): 24 to 87 s each on one H100.", "PBEsol relaxation of a bulk metal in the DFT code (2 atoms): 7 s on 8 vCPUs (AMD EPYC).", "PBEsol relaxation of a clean slab, 2 runs (108 atoms): 31 to 399 s each on 16 vCPUs (AMD EPYC, AMD EPYC 9755).", "PBEsol single point of a clean slab, with the search for lower states, in the DFT code (108 atoms): 446 s on 16 vCPUs (Intel Xeon 6975P-C).", "PBEsol states of a free atom in the DFT code (1 atoms): 58 s on 8 vCPUs (AMD EPYC).", "PBEsol points that settle a minimum, and its search for lower states, in the DFT code, 4 runs (109 atoms): 27 to 85 s each on one H100.", "PBEsol points that settle a saddle, and its search for lower states, in the DFT code, 10 runs (109 atoms): 32 to 63 s each on one H100.", "PBEsol single points that steer the search in the DFT code, 4 runs (109 atoms): 15 to 17 s each on one H100.", "RPBE relaxation of a bulk metal in the DFT code (2 atoms): 7 s on 8 vCPUs (AMD EPYC).", "RPBE relaxation of a clean slab, 2 runs (108 atoms): 67 to 487 s each on 16 vCPUs (Intel Xeon).", "RPBE single point of a clean slab, with the search for lower states, in the DFT code (108 atoms): 505 s on 16 vCPUs (AMD EPYC 9755).", "RPBE states of a free atom in the DFT code (1 atoms): 18 s on 8 vCPUs (AMD EPYC).", "RPBE points that settle a minimum, and its search for lower states, in the DFT code, 3 runs (109 atoms): 27 to 34 s each on one H100.", "RPBE points that settle a saddle, and its search for lower states, in the DFT code, 5 runs (109 atoms): 34 to 41 s each on one H100."]}